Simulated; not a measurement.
{"formula": "CsMgBr3", "space_group": "P6_3/mmc", "property": "surface energy and band edges", "of": {"face": "(1 0 -1 0)", "termination": "CsBr, with 2 Br at 1.09 Å beneath it as cut"}, "method": {"name": "r²SCAN+rVV10 on a slab, with HSE06 for the band edges that are marked so", "program": "dft", "known_error": "In our tests on ten faces, ionisation energies were on average 0.4 eV off in HSE06 and 0.8 in r²SCAN, and up to 1.1 and 1.7 too low (MgO), and seven faces' affinities 0.3 and 0.4 eV off on average, and up to 0.9 and 1.2; the surface energy is untested."}, "notes": ["The cut breaks 16.4 Cs–Br (3.78 to 3.93 Å) bonds per nm², for the two new faces together.", "The slab is bare and stoichiometric. A learned potential (PET-OMat) chose its cut and starting positions, from which r²SCAN+rVV10 relaxed it, with its middle held. A reconstruction may have been missed.", "The remaining notes are on the crystal's structure and ground state.", "The gap of a halide in r²SCAN+rVV10 is typically 25 to 35% too narrow, by our tests."], "caution": "The crystal's structure or ground state is in some doubt; see the notes after the results.", "values": {"surface_energy_J_per_m2": 0.19, "ionisation_energy_eV": 5.99, "electron_affinity_eV": 1.03, "ionisation_energy_hse06_eV": 6.46, "electron_affinity_hse06_eV": 0.99, "gap_at_face_eV": 4.96, "tensile_surface_stress_averaged_over_directions_N_per_m": 0.0, "outer_atoms_move_out_from_slab_middle_A": {"Br": 0.01, "Cs": -0.26}}, "structure": {"cell": {"a": 7.551, "c": 6.447}, "sites": [["Cs", "2c", "1/3", "2/3", 0.25], ["Mg", "2a", 0, 0, 0], ["Br", "6h", 0.8379, 0.6758, 0.25]], "relaxed_in": "r²SCAN+rVV10", "starting_structure": "a calculated one from the Materials Project", "slab": {"atoms": 30, "thickness_A": 19.6, "surface_cell": {"a": 6.45, "b": 7.55, "gamma": 90.0}}}, "ground_state": {"method": "r²SCAN+rVV10", "program": "dft", "energy_above_hull_meV_per_atom": 0, "magnetic_order": "none"}, "notes_on_the_results": {"notes": ["The remaining notes are on the crystal's structure and ground state.", "Learned potentials relaxed some other structures of this formula and put them higher, and DFT didn't calculate them, so one may still be lower."]}, "run_times": {"this_property": ["The learned potential PET-OMat, first guess at the structure, which DFT may not use (10 atoms): 10 s on 4 vCPUs (AMD EPYC).", "The learned potential PET-OMat, screening and relaxations of candidate slabs, 3 runs (at most 128 atoms): from 71 s (1 face) to 5.3 min (12 faces) on 16 vCPUs, summing to 8.3 min.", "r²SCAN+rVV10 relaxation in a fixed cell (20 atoms, 9 k-points, cell with vacuum, 4 steps): 21 s on 4 vCPUs (Intel Xeon 6975P-C).", "r²SCAN+rVV10 single point, 4 runs: from 4 s (10 atoms, 48 k-points) to 24 s (20 atoms, 12 k-points, cell with vacuum) on 4 vCPUs, summing to 42 s.", "r²SCAN+rVV10 relaxation in a fixed cell, 5 runs (cell with vacuum): from 14 s (30 atoms, 9 k-points, 2 steps) to 43 s (80 atoms, 3 k-points, 4 steps) on 16 vCPUs (AMD EPYC), summing to 2.5 min.", "r²SCAN+rVV10 single point, 6 runs (cell with vacuum): from 14 s (30 atoms, 12 k-points) to 67 s (80 atoms, 8 k-points) on 16 vCPUs (AMD EPYC), summing to 3.1 min.", "r²SCAN+rVV10 single point, 2 runs (cell with vacuum): 16 s (20 atoms, 4 k-points) and 24 s (30 atoms, 2 k-points) on 4 vCPUs (AMD EPYC).", "r²SCAN+rVV10 single point with band energies, 3 runs (cell with vacuum): from 25 s (30 atoms, 12 k-points, bands at 16 k-points) to 2.0 min (80 atoms, 8 k-points, bands at 10 k-points) on 16 vCPUs (AMD EPYC), summing to 3.4 min.", "r²SCAN+rVV10 single point with band energies, 2 runs (10 atoms, bands at 1 k-point): 6 s (3×3×3 k-mesh) and 7 s (36 k-points) on 4 vCPUs (AMD EPYC).", "HSE06 single point, 4 runs: from 8 s (10 atoms, 3×3×3 k-mesh) to 81 s (50 atoms, 2 k-points, cell with vacuum) on 16 vCPUs (AMD EPYC), summing to 2.2 min.", "Together these used 5.3 vCPU-hours.", "These runs were for 3 cuts of its faces together."]}}